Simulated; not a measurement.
{"property": "adsorption energy beyond DFT", "adsorbate": "Hacac", "adsorbate_name": "acetylacetone (enol)", "adsorbate_formula": "C5H8O2", "surface": "TiN(111), with a full layer of O in the places of the next N, and H on one O in three", "series": ["Adsorption of the β-diketones on TiN(111), with a full layer of O in the places of the next N, and H on one O in three, changing the end groups", "Adsorption of Hacac on the metals, nitrides and oxides that meet in selective deposition, changing the surface", "Adsorption of Hacac on TiN(111), changing how the surface is ended"], "definition": "The energy of the slab with one adsorbate, less those of the relaxed clean slab and the free adsorbate, so that a negative one means binding. It has no zero-point, thermal or spin–orbit term.", "slab": "The slab was cut from the bulk crystal, with 7 atomic layers, of which 4 are Ti. The lowest 3 are held at the bulk's places. A held layer of O covers its back. Its cell has 48 Ti, 36 N, 24 O and 4 H, and one adsorbate on one side, which is 1.08 per nm².", "structures": "A value beyond DFT is from single points on r²SCAN+rVV10's lattice and structures, and not at its own minimum. The structure with the adsorbate is the lowest found in which it stays whole, from poses that learned potentials proposed. No atom of it is within bonding distance of the surface. It accepts 2 hydrogen bonds.", "methods": {"RPA": "Exact exchange and the RPA's correlation on PBEsol's orbitals, with PAW, cutoffs of 570 eV for the orbitals and 200 eV for the response, and the DFT code's own corrections for that cutoff and for the mesh. It takes the whole slab, without spin, in a cell 26 Å high, with a shifted 2×2 mesh, and the free adsorbate in a box. The slab has Fermi–Dirac smearing of 0.1 eV.", "the functionals": "Plane-wave PAW DFT, with a dipole correction and Gaussian smearing of 0.2 eV, extrapolated to none. r²SCAN+rVV10 relaxed the slabs at a cutoff of 570 eV with a shifted 2×2 mesh, and their energies are single points with a shifted 3×3 mesh. rev-vdW-DF2 and vdW-DF2 each relaxed the lowest structure and its references again, with no search of its own (so a looser form may be lower in it) and with the slab scaled to its own lattice, at 510 eV (570 for vdW-DF2). The free adsorbate is in a box, at Γ with 0.01 eV of smearing, relaxed from a conformer that the learned potential OrbMol chose. The DFT code's cutoffs are the middle of a smooth edge, and its single points have its search for lower electronic states. The slab's runs have no spin."}, "known_errors": {"beyond DFT": "This sort of face and adsorbate is unchecked against measurements. In tests of convergence alone, a finer mesh or a higher response cutoff moved the RPA by 0.01 eV (1%) on average.", "the functionals": "This sort of face wasn't checked against measurements. On others r²SCAN+rVV10 mostly bound small adsorbates too strongly, with mean errors of 23% for atoms, radicals and CO on bare metals, 31% for other molecules there and 41% on bare conducting compounds. Against the RPA on its own structures, on Cu, Ru, Mo and TiN, r²SCAN+rVV10 bound molecules more strongly by 0.42 eV on average (44%, in 38 cases), and atoms and radicals by 0.45 eV (12%, in 17). rev-vdW-DF2 did so by 21% and 13%. In 70 random cases, two searches that were at least as thorough as this one differed by over 0.05 eV in five (by up to 1.2 eV, or about 50%), and in a sixth only one of them found a minimum with the molecule whole. So a lower structure is missed in a few per cent or more. In 25 cases, 1.3 to 2 times the area moved the energy by 0.02 eV on average (1%), and 0.19 at most. On ten metallic faces two more held layers moved CO's and O's energies by 0.06 eV on average (2%), and by 0.13 at most."}, "notes": ["The full, ordered layer is an idealised ending."], "adsorption_energy_eV": {"RPA": -0.9, "r²SCAN+rVV10": -1.06, "rev-vdW-DF2": -0.96, "vdW-DF2": -0.94}, "agreement": "All the methods agree on the sign.", "structure": {"about": "In Å, from the slab's nearest atom, with z along the outward normal.", "cell_ang": [[10.347, 0.0, 0.0], [-5.174, 8.961, 0.0], [0.0, 0.0, 31.0]], "adsorbate": ["C -0.50 -2.27 1.93", "C 0.84 -1.62 1.76", "O 0.89 -0.41 1.38", "C 2.03 -2.34 2.06", "C 3.27 -1.75 1.90", "C 4.55 -2.46 2.13", "O 3.39 -0.51 1.49", "H -1.21 -1.86 1.21", "H -0.86 -2.05 2.94", "H -0.43 -3.35 1.81", "H 1.97 -3.35 2.42", "H 5.23 -1.83 2.71", "H 4.41 -3.41 2.63", "H 5.02 -2.63 1.15", "H 2.45 -0.18 1.31"], "nearest_atoms_of_the_slab": ["H 0.00 0.00 0.00", "H 4.79 0.02 0.00", "O 4.97 -2.92 -1.06", "O -0.19 0.06 -0.97", "H 2.37 -4.36 0.01", "O 2.38 -1.43 -1.08", "O -0.19 -2.92 -1.06", "O -2.79 -1.44 -1.05", "O 2.38 1.55 -1.06", "O 4.95 0.06 -0.95", "H -2.79 -4.45 0.01", "Ti 3.17 0.07 -2.10", "Ti -1.88 -2.85 -2.08", "Ti 5.88 -1.49 -2.08", "O 2.38 -4.41 -0.95", "Ti 0.70 -1.49 -2.10", "Ti 3.29 -2.85 -2.09", "O -2.79 -4.42 -0.95", "Ti 5.76 -4.41 -2.09", "O -0.21 -5.91 -1.06", "Ti -2.00 0.07 -2.06"]}, "run_times": ["the RPA on PBEsol's orbitals, in the DFT code, 2 runs (112 to 127 atoms): 184 to 191 s each on one H200.", "the RPA on PBEsol's orbitals, for the free adsorbate, in the DFT code (15 atoms): 66 s on one H100."]}